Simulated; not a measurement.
{"formula": "Nb4SnSiC2", "space_group": "P-6m2", "property": "electric field gradients and quadrupole couplings", "method": {"name": "r²SCAN", "program": "dft", "known_error": "In our tests on 74 crystals, 83 quadrupole couplings of various elements lay typically 10% from the measured ones, and within 25% four times in five, though small ones can be far off."}, "notes": ["The gradients are for atoms at rest. Vzz is the tensor's principal value of largest size. A coupling is the size of eQVzz/h, for the isotope's tabulated quadrupole moment Q (Stone, IAEA, INDC(NDS)-0833, 2021). A site's number counts its element's sites in the structure's order.", "Spin–orbit coupling is left out, which can move the gradients at and beside Sn. In our tests it moved some heavy elements' by next to nothing, and Bi's in Bi₂Se₃ by over half.", "The remaining notes are on the crystal's structure and ground state.", "r²SCAN puts grey tin, the reference for Sn, about 0.1 eV per atom too far below white tin, the metal (against the real difference in Mehl et al., arXiv:2010.07168). So a metal's formation energy can be about 0.1 eV too high for each Sn atom, as our fit to measured intermetallics also finds, with a wide scatter. That changes its energy above the hull only where elemental Sn is a competing phase."], "caution": "Some of these results are doubtful; see the notes after them.", "structure": {"cell": {"a": 3.245, "c": 13.069}, "sites": [["Nb", "2g", 0, 0, 0.3564], ["Nb", "2h", "1/3", "2/3", 0.1771], ["Sn", "1a", 0, 0, 0], ["Si", "1d", "1/3", "2/3", 0.5], ["C", "2i", "2/3", "1/3", 0.2648]], "relaxed_in": "r²SCAN", "starting_structure": "a calculated one from the Open Quantum Materials Database"}, "values": {"sites": {"Nb1": {"Vzz_1e21_V_per_m2": -0.57, "asymmetry": 0.0, "Vzz_axis": "along c", "isotope": "93Nb", "quadrupole_coupling_size_MHz": 4.44, "highest_NQR_line_MHz": 0.74}, "Nb2": {"Vzz_1e21_V_per_m2": 2.78, "asymmetry": 0.0, "Vzz_axis": "along c", "isotope": "93Nb", "quadrupole_coupling_size_MHz": 21.5, "highest_NQR_line_MHz": 3.58}, "Sn": {"Vzz_1e21_V_per_m2": -25.2, "asymmetry": 0.0}, "Si": {"Vzz_1e21_V_per_m2": -4.96, "asymmetry": 0.0}, "C": {"Vzz_1e21_V_per_m2": 0.02}}}, "ground_state": {"method": "r²SCAN", "program": "dft", "energy_above_hull_meV_per_atom": 85, "magnetic_order": "none"}, "notes_on_the_results": {"notes": ["By Löwdin's projections, Nb1's d orbitals hold 4.21 electrons, and dxy + dx²−y² − (dxz + dyz)/2 − dz² is −0.09, with z along the axis of Vzz; Nb2's d orbitals hold 4.21 electrons, and dxy + dx²−y² − (dxz + dyz)/2 − dz² is −0.03, with z along the axis of Vzz. These counts move charge from anions to cations, so they compare only between sites with like neighbours, and to about 0.03 electron. A positive imbalance makes Vzz more positive, but uneven p orbitals, which aren't counted, often outweigh it.", "At Sn, Si and C, a coarser mesh of k-points may change the gradient by up to a quarter, or by 0.04 × 10²¹ V/m² where it is small.", "At C the asymmetry comes out as 0.00. Only Vzz is given as a value, and it shows only that the gradient is near zero, since in a metal so small a one may be mostly the k-mesh's noise."]}, "run_times": {"this_property": ["r²SCAN single point with electric field gradients (8 atoms, 4,375 k-points): 14 s on 16 vCPUs (AMD EPYC).", "r²SCAN single point with electric field gradients (8 atoms, 2,000 k-points): 15 s on 4 vCPUs (AMD EPYC).", "r²SCAN single point (8 atoms, 900 k-points): 19 s on 4 vCPUs (AMD EPYC).", "Together these used 6.0 vCPU-minutes."]}}